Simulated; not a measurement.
{"formula": "Rb2PbPu3O12", "space_group": "P-1", "property": "electric field gradients and quadrupole couplings", "method": {"name": "r²SCAN+U (U = 1 eV on Pu)", "program": "dft", "known_error": "In our tests on 74 crystals, none a known magnet or with a U, 83 quadrupole couplings lay typically 10% from the measured ones, but small ones can be far off, and in four salts with nearly degenerate d orbitals Fe's Mössbauer splittings were mostly 1.6 to 3 times too large."}, "notes": ["The gradients are for atoms at rest. Vzz is the tensor's principal value of largest size. A coupling is the size of eQVzz/h, for the isotope's tabulated quadrupole moment Q (Stone, IAEA, INDC(NDS)-0833, 2021). A site's number counts its element's sites in the structure's order.", "Spin–orbit coupling is left out, which can move the gradients at and beside Pb and Pu. In our tests it moved some heavy elements' by next to nothing, and Bi's in Bi₂Se₃ by over half.", "We haven't compared a gradient at Pb with measurement, so the known error doesn't cover it.", "The gradients are those of the magnetic state, whose order, uneven filling of the orbitals or slight distortion can give a site a gradient or an asymmetry that the structure's symmetry forbids. Where it makes a site's atoms differ, the largest is given. An NQR line leaves out the hyperfine field of that order, which would split it.", "The remaining notes are on the crystal's structure and ground state.", "With spin–orbit coupling a gap in r²SCAN+U is usually too narrow, so it needn't be nearer the real one than the gap without.", "r²SCAN+U can choose the wrong magnetic order, or give one to a crystal that really has none."], "caution": "Some of these results are doubtful; see the notes after them.", "structure": {"cell": {"a": 7.206, "b": 7.332, "c": 7.346, "alpha": 65.25, "beta": 65.02, "gamma": 65.05}, "sites": [["Rb", "2i", 0.3424, 0.3961, 0.3998], ["Pb", "1a", 0, 0, 0], ["Pu", "1b", 0, 0, 0.5], ["Pu", "1c", 0, 0.5, 0], ["Pu", "1d", 0.5, 0, 0], ["O", "2i", 0.0031, 0.6871, 0.6841], ["O", "2i", 0.199, 0.9821, 0.6037], ["O", "2i", 0.2037, 0.5983, 0.9808], ["O", "2i", 0.2261, 0.2558, 0.8799], ["O", "2i", 0.2339, 0.8775, 0.2549], ["O", "2i", 0.4953, 0.1368, 0.1513]], "relaxed_in": "r²SCAN+U (U = 1 eV on Pu)", "starting_structure": "a calculated one from the Alexandria database"}, "values": {"sites": {"Rb": {"Vzz_1e21_V_per_m2": 4.58, "asymmetry": 0.88, "Vzz_axis": "along a", "isotope": "87Rb", "quadrupole_coupling_size_MHz": 14.8, "highest_NQR_line_MHz": 8.29}, "Pb": {"Vzz_1e21_V_per_m2": -14.6, "asymmetry": 0.16}, "Pu1": {"Vzz_1e21_V_per_m2": null}, "Pu2": {"Vzz_1e21_V_per_m2": null}, "Pu3": {"Vzz_1e21_V_per_m2": null}, "O1": {"Vzz_1e21_V_per_m2": 5.02, "asymmetry": 0.62, "isotope": "17O", "quadrupole_coupling_size_MHz": 3.1, "highest_NQR_line_MHz": 0.875}, "O2": {"Vzz_1e21_V_per_m2": 5.26, "asymmetry": 0.26, "isotope": "17O", "quadrupole_coupling_size_MHz": 3.26, "highest_NQR_line_MHz": 0.964}, "O3": {"Vzz_1e21_V_per_m2": 5.25, "asymmetry": 0.21, "isotope": "17O", "quadrupole_coupling_size_MHz": 3.25, "highest_NQR_line_MHz": 0.966}, "O4": {"Vzz_1e21_V_per_m2": 3.78, "asymmetry": 0.49, "isotope": "17O", "quadrupole_coupling_size_MHz": 2.34, "highest_NQR_line_MHz": 0.673}, "O5": {"Vzz_1e21_V_per_m2": 3.18, "asymmetry": 0.35, "isotope": "17O", "quadrupole_coupling_size_MHz": 1.97, "highest_NQR_line_MHz": 0.577}, "O6": {"Vzz_1e21_V_per_m2": 3.75, "asymmetry": 0.04, "isotope": "17O", "quadrupole_coupling_size_MHz": 2.32, "highest_NQR_line_MHz": 0.697}}}, "ground_state": {"method": "r²SCAN+U", "program": "dft", "energy_above_hull_meV_per_atom": 66, "magnetic_order": "ferrimagnetic", "kind_of_order_is_decided_in_this_method": false}, "notes_on_the_results": {"notes": ["In 10²¹ V/m², Vzz comes out as +111 (asymmetry 0.14) at Pu1, +110 (asymmetry 0.15) at Pu2 and +137 (asymmetry 0.34) at Pu3. That isn't given as a value, since the f shell may be partly filled, and this calculation can't be relied on for which of its orbitals are filled.", "Where the asymmetry is near 1, Vzz's sign and axis say little.", "The remaining notes are on the crystal's structure and ground state.", "The crystal's relaxation moved far from the starting structure.", "The crystal's relaxation began in space group R-3m with 18 atoms in the primitive cell, and didn't keep that symmetry.", "The ground state's moments on plutonium are the spins alone, without the orbital moments that spin–orbit coupling brings. The real moments on plutonium, and their order, may be quite different, or they may vanish.", "The magnetic order is undecided, since the lowest states are too close to rank with confidence.", "The gap depends on the order: in r²SCAN+U and on the same k-points, another state, with opposed spins and no net moment, has a gap that is 0.06 eV wider.", "The electrons with a U may settle in several states, and this is the lowest that a search found in this cell. An order of f orbitals can distort a crystal far more here than it really does."]}, "run_times": {"this_property": ["r²SCAN+U single point with electric field gradients (18 atoms, 144 k-points, spin-polarised): 70 s on 16 vCPUs (Intel Xeon)."]}}